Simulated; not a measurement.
{"formula": "CuBS2", "space_group": "I-42d", "property": "thermal expansion", "method": {"name": "the quasi-harmonic approximation to first order (Grüneisen's relation), by finite displacements in r²SCAN", "program": "The DFT code for the forces and stresses, with our own scripts for the phonons and their sums", "known_error": "In our test of r²SCAN on 31 insulators without moments, mostly simple and all bonded in three dimensions, the mean coefficient near 300 K was typically 9% from the measured one, and nine in ten were within 20%, while the seven whose axes were compared, all uniaxial, were typically 1 × 10⁻⁶/K off along an axis and 4 at worst, which a crystal that expands more may exceed."}, "notes": ["The phonons are frozen waves at 3 special wavevectors, in supercells of up to 32 atoms, with the crystal pulled and pushed by up to 0.8%.", "The modes and the stiffness are kept as at 0 K, so above 300 K a real crystal's coefficient usually rises further than these do.", "The full quasi-harmonic approximation, which lets the crystal soften as it swells and here, as a simplification, takes each frequency as a straight line in the strain, tends to overshoot in insulators.", "The listed modes are at the volume of 0 K, and their Grüneisen parameters are for pressure from all sides. A single mode's is less sure than a group's, above all at a low frequency.", "Left out are defects, melting and other changes of phase, and any anharmonicity beyond the modes' shift with strain.", "A mean coefficient is over the directions, and at one temperature unless a range is named. The bulk moduli are Reuss's bound. Those at 0 and 300 K are the static lattice's at those temperatures' volumes, so they have only the softening that comes from swelling. The modes are grouped by frequency, and their Grüneisen parameters are weighted by heat capacity. Those, the thermal pressures and any compliances are at the volume of 0 K with zero-point motion, and the mean coefficient is the thermal pressure over three times the modulus there.", "Wavevectors q are in the reciprocal axes of the conventional cell.", "The remaining notes are on the crystal's structure and ground state.", "r²SCAN puts Cu's and Ag's filled d levels too high, so such a compound's gap is typically 0.6 to 1.1 eV too narrow, and can close."], "structure": {"cell": {"a": 4.988, "c": 9.042}, "sites": [["Cu", "4a", 0, 0, 0], ["B", "4b", 0, 0, 0.5], ["S", "8d", 0.303, 0.25, 0.125]], "relaxed_in": "r²SCAN", "starting_structure": "a calculated one from the Materials Project"}, "values": {"mean_linear_expansion_at_300_K_1e-6_per_K": 8.6, "expansion_by_axis_at_300_K_1e-6_per_K": {"a": 12.7, "b": 12.7, "c": 0.3}, "thermal_pressure_by_axis_at_300_K_MPa_per_K": {"a": 3.4, "b": 3.4, "c": 2.4}, "compliances_at_0_K_per_TPa": {"S11 + S12": 5.69, "S13": -2.93, "S33": 8.71}, "mean_linear_expansion_by_temperature_1e-6_per_K": {"100 K": 3.5, "200 K": 6.8, "300 K": 8.6, "400 K": 9.5, "500 K": 10.0, "700 K": 10.4, "1000 K": 10.7, "1300 K": 10.8}, "mean_linear_expansion_from_300_to_1000_K_1e-6_per_K": 10.2, "fully_quasi_harmonic_expansion_at_300_K_1e-6_per_K": 8.9, "mean_gruneisen_parameter_at_300_K": 1.33, "mean_frequency_by_third_of_the_modes_cm-1": {"lowest": 136, "middle": 312, "highest": 562}, "gruneisen_parameter_by_third_of_the_modes": {"lowest": 1.3, "middle": 1.3, "highest": 1.4}, "part_of_mean_expansion_by_third_of_the_modes_1e-6_per_K": {"lowest": 3.4, "middle": 2.9, "highest": 2.2}, "thermal_pressure_at_300_K_MPa_per_K": 3.1, "zero_point_swelling_percent_of_volume": 0.81, "volume_at_300_K_Å3_per_atom": 14.24, "density_at_300_K_g_per_cm3": 4.04, "static_bulk_modulus_GPa": 123, "bulk_modulus_at_0_K_GPa": 119, "bulk_modulus_at_300_K_GPa": 117, "heat_capacity_at_constant_pressure_at_300_K_J_per_K_mol_atoms": 19.8, "specific_heat_at_300_K_J_per_g_K": 0.572, "calculated_wavevectors": [{"at": "q = (0, 0, 1/2)", "percent_of_zone": 25.0, "modes_as_cm-1_and_gruneisen_parameter": [[74, 0.7], [74, 0.7], [100, 1.5], [108, 1.0], [108, 1.0], [125, 1.7], [198, 1.34], [214, 1.96], [214, 1.96], [304, 1.74], [304, 1.74], [325, 0.83], [325, 0.83], [337, 1.11], [340, 1.21], [369, 1.01], [398, 1.18], [423, 1.27], [558, 2.01], [558, 2.01], [602, 1.58], [617, 1.37], [674, 1.1], [674, 1.1]]}, {"at": "q = (1/2, 0, 0)", "percent_of_zone": 50.0, "modes_as_cm-1_and_gruneisen_parameter": [[99, 0.9], [104, 0.8], [110, 1.3], [122, 1.5], [130, 1.9], [137, 2.0], [213, 1.4], [223, 1.3], [224, 1.69], [272, 1.3], [282, 1.5], [295, 1.3], [329, 1.33], [355, 1.19], [360, 0.96], [371, 1.07], [392, 1.25], [420, 1.27], [554, 1.97], [561, 1.99], [597, 1.49], [625, 1.37], [631, 1.32], [691, 1.05]]}, {"at": "q = (1/2, 1/2, 1/2)", "percent_of_zone": 25.0, "modes_as_cm-1_and_gruneisen_parameter": [[98, 0.8], [98, 0.8], [109, 1.2], [109, 1.2], [117, 1.3], [117, 1.3], [226, 0.58], [226, 0.58], [255, 1.65], [255, 1.65], [295, 1.7], [295, 1.7], [302, 1.53], [302, 1.53], [382, 1.1], [382, 1.1], [419, 1.29], [419, 1.29], [575, 1.88], [575, 1.88], [632, 1.36], [632, 1.36], [641, 1.21], [641, 1.21]]}]}, "ground_state": {"method": "r²SCAN", "program": "dft", "energy_above_hull_meV_per_atom": 0, "magnetic_order": "none"}, "notes_on_the_results": {"notes": ["As a check, a set that samples the zone more coarsely (2 special wavevectors, in supercells of up to 16 atoms) gives a mean coefficient of 8.4 × 10⁻⁶/K and a mean Grüneisen parameter of 1.31, both at 300 K. Along an axis the two sets' coefficients differ by up to 0.3 × 10⁻⁶/K. Both sets were chosen by the learned potentials PET-OMAD and PET-MAD, which give 6.6 and 8.2 × 10⁻⁶/K for the mean coefficient at 300 K, on structures that the potentials relaxed and DFT didn't.", "In the coarser set of wavevectors, the Grüneisen parameters of the groups of modes differ by up to 0.12, and their mean frequencies by up to 1%.", "No mode at these wavevectors has a negative Grüneisen parameter.", "In DFT the crystal has no imaginary mode at the wavevectors that were calculated for these numbers, near the volume that zero-point motion gives it. It is stable throughout the zone in the learned potentials PET-OMAD, PET-MAD and PET-OMat, on structures that the potentials relaxed and DFT didn't.", "A separate calculation of its harmonic spectrum, by frozen waves, found no imaginary mode at its own wavevectors."]}, "run_times": {"this_property": ["The learned potential PET-OMAD, relaxation, and quasi-harmonic phonons in supercells (8-atom unit cell): 3.3 min on 4 vCPUs (AMD EPYC).", "The learned potential PET-MAD, relaxation, and quasi-harmonic phonons in supercells (8-atom unit cell): 2.2 min on 4 vCPUs (Intel Xeon).", "The learned potential PET-OMat, relaxation, and quasi-harmonic phonons in supercells (8-atom unit cell): 3.2 min on 4 vCPUs (AMD EPYC).", "r²SCAN single point, 12 runs (8 atoms, 200 k-points): 6 to 9 s each on 4 vCPUs (AMD EPYC), summing to 90 s.", "r²SCAN single point, 132 runs: from 9 s (16 atoms, 120 k-points) to 30 s (32 atoms, 72 k-points) on 16 vCPUs (AMD EPYC), summing to 33 min.", "Together these used 9.6 vCPU-hours."]}}